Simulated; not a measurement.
{"formula": "Na2ZnSi3O8", "space_group": "P2_1", "property": "large polarons", "method": {"name": "r²SCAN, by Fröhlich's model and Feynman's solution of it, from the band masses, the Born charges and the vibrations at Γ", "program": "dft", "known_error": "In our tests on six simple semiconductors and halides, the electrons' coupling lay within 20% of the value that follows from measurements in five (listed by Devreese, arXiv:cond-mat/0004497) and was half of it in CuCl (whose measured phonon we took from memory), and holes, edges of d or f bands and compounds of Pb, Bi or Po weren't tested."}, "notes": ["Masses are in electron masses, at the polar phonons' energy from each band edge, and α is the Fröhlich coupling. The model leaves out short-range forces, which can trap a carrier whatever its α.", "The remaining notes are on the crystal's structure and ground state.", "The gap in r²SCAN is typically 20 to 30% too narrow, by our tests."], "structure": {"cell": {"a": 6.39, "b": 8.585, "c": 6.645, "beta": 103.78}, "sites": [["Na", "2a", 0.0895, 0, 0.4703], ["Na", "2a", 0.3309, 0.4392, 0.2181], ["Zn", "2a", 0.4662, 0.6284, 0.6056], ["Si", "2a", 0.0898, 0.1351, 0.9877], ["Si", "2a", 0.2528, 0.8174, 0.8956], ["Si", "2a", 0.3512, 0.3004, 0.7329], ["O", "2a", 0.0788, 0.9603, 0.8857], ["O", "2a", 0.1311, 0.2592, 0.8143], ["O", "2a", 0.1579, 0.6646, 0.9921], ["O", "2a", 0.2499, 0.1509, 0.2082], ["O", "2a", 0.2852, 0.7932, 0.6677], ["O", "2a", 0.2918, 0.4407, 0.5695], ["O", "2a", 0.4348, 0.1433, 0.6493], ["O", "2a", 0.4785, 0.8652, 0.0553]], "relaxed_in": "r²SCAN", "starting_structure": "a measured one from the Crystallography Open Database"}, "values": {"electron_frohlich_coupling": 2.97, "electron_polaron_binding_meV": 170, "electron_polaron_mass_m_e": 0.9, "hole_frohlich_coupling": 10.9, "hole_polaron_binding_meV": null, "hole_polaron_mass_m_e": null, "mean_longitudinal_polar_phonon_meV": 55}, "ground_state": {"method": "r²SCAN", "program": "dft", "energy_above_hull_meV_per_atom": 0, "magnetic_order": "none"}, "notes_on_the_results": {"notes": ["ε∞ is 2.48 and ε₀ is 6.63, and 1/ε∞ − 1/ε₀, as a mean over directions, is 0.252. The longitudinal polar modes that screen most lie between 21 and 141 meV. One mean stands for them only roughly.", "Electrons, at Γ: the conductivity mass is 0.48, and α uses ⟨√m⟩² = 0.48. Summed over the polar modes, α is 2.97, and with a mean phonon of 55 meV the length √(ħ/2mω) is 12.0 Å. The polaron is bound by 170 meV, and its mass is 0.90.", "Holes, at Γ: the conductivity mass is 4.5, and α uses ⟨√m⟩² = 6.6. Summed over the polar modes, α is 10.88, and with a mean phonon of 56 meV the length √(ħ/2mω) is 3.2 Å. The polaron is bound by 857 meV, and its mass is 2000. With the band's anisotropy, the coupling adds to the polaron's mass, to first order, as α = 17.72 would in a round band. By direction and band, the masses run from about 1.4 to 78 or more, so one mass stands for them only roughly. The polaron's binding and mass count as no value, since so strongly coupled a carrier may well trap itself and hop, which a large polaron's model doesn't describe. Many carriers would lie further from the edge than the band was followed, so the conductivity mass and the polaron's mass are rough.", "Each band within 0.12 eV of an edge is calculated out to 0.4 Å⁻¹ from it, and interpolated smoothly between the calculated directions. The conductivity mass is from the carriers' mean squared speed in those bands, by Boltzmann's weights. Their kT is set to two fifths of the phonons' energy, so that a parabolic band's current would be carried at that energy.", "For the coupling and the range of masses, a band is taken as a parabola in each direction, which understates α and the polaron's mass where it flattens further out. Where it doesn't reach the phonons' energy, the parabola is fitted where it comes nearest to that, and is rough. In the coupling, a split-off band counts by its Boltzmann factor at 300 K, or is left out if it's over 0.04 eV away and flat in some direction. A polaron's mass is the conductivity mass times the factor that Feynman's whole solution gives for the ellipsoid that best fits its band."]}, "run_times": {"this_property": ["r²SCAN DFPT Γ-point phonons, permittivity and Born charges with their ground state (28 atoms, 36 k-points, further k-points of its own for the field's response): 51 s on 16 vCPUs (AMD EPYC).", "r²SCAN single point with band energies (28 atoms, 36 k-points, bands at 105 k-points): 16 s on 16 vCPUs (AMD EPYC).", "Together these used 18 vCPU-minutes."]}}